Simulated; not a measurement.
{"formula": "AgGaO2", "space_group": "P6_3/mmc", "property": "electronic permittivity and Born charges", "method": {"name": "HSE06 perturbation theory, with the ions held, on the structure from r²SCAN", "program": "dft", "known_error": "In our tests of HSE06 on 19 crystals without moments, the electronic permittivity was typically 2% from the measured one, and at worst 35% too low."}, "notes": ["The indices and the reflectance, at normal incidence, hold well below the gap and above the vibrations, and the polarisability is by Clausius and Mossotti's relation. A single permittivity is a mean over directions, and the single index and the reflectance follow from the mean electronic permittivity. The principal indices are listed lowest first, and the birefringence is their spread.", "Tensors have x along a and y in the plane of a and b, and a Born tensor is that of the atom at its site's listed position, with a row for each direction of the field.", "The structure's stability wasn't tested in HSE06.", "The remaining notes are on the crystal's structure and ground state.", "r²SCAN puts Cu's and Ag's filled d levels too high, so such a compound's gap is typically 0.8 to 1.5 eV too narrow, and can close."], "caution": "Some of these results are doubtful; see the notes after them.", "values": {"electronic_permittivity": 5.07, "refractive_index": 2.25, "principal_refractive_indices": [2.194, 2.279, 2.279], "birefringence": 0.085, "reflectance_below_the_gap": 0.148, "electronic_polarisability_Å3_per_formula_unit": 6.58, "electronic_permittivity_tensor": [[5.2, 0, 0], [0, 5.2, 0], [0, 0, 4.81]], "born_charges_e": [{"site": "Ag", "mean": 1.16, "tensor": [[0.78, 0, 0], [0, 0.78, 0], [0, 0, 1.93]]}, {"site": "Ga", "mean": 3.27, "tensor": [[3.47, 0, 0], [0, 3.47, 0], [0, 0, 2.86]]}, {"site": "O", "mean": -2.22, "tensor": [[-2.13, 0, 0], [0, -2.13, 0], [0, 0, -2.39]]}]}, "structure": {"cell": {"a": 2.984, "c": 12.418}, "sites": [["Ag", "2c", "1/3", "2/3", 0.25], ["Ga", "2a", 0, 0, 0], ["O", "4f", "1/3", "2/3", 0.0808]], "relaxed_in": "r²SCAN", "starting_structure": "a calculated one from the Open Quantum Materials Database"}, "ground_state": {"method": "r²SCAN", "program": "dft", "energy_above_hull_meV_per_atom": 0, "magnetic_order": "none"}, "notes_on_the_results": {"notes": ["Where the gap without exact exchange is narrow or closed, as it is here, HSE06's electronic permittivity can be far off."]}, "run_times": {"this_property": ["HSE06 single point (8 atoms, 72 k-points): 9 s on 16 vCPUs (AMD EPYC).", "HSE06 DFPT permittivity and Born charges with their ground state (8 atoms, 72 k-points, further k-points of its own for the field's response): 41 s on 16 vCPUs (AMD EPYC).", "Together these used 13 vCPU-minutes."]}}